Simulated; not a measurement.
{"formula": "Ca8CuZn2", "space_group": "Cm", "property": "electric field gradients and quadrupole couplings", "method": {"name": "r²SCAN", "program": "dft", "known_error": "In our tests on 74 crystals, 83 quadrupole couplings of various elements lay typically 10% from the measured ones, and within 25% four times in five, though small ones can be far off."}, "notes": ["The gradients are for atoms at rest. Vzz is the tensor's principal value of largest size. A coupling is the size of eQVzz/h, for the isotope's tabulated quadrupole moment Q (Stone, IAEA, INDC(NDS)-0833, 2021). A site's number counts its element's sites in the structure's order."], "caution": "Some of these results are doubtful; see the notes after them.", "values": {"sites": {"Ca1": {"Vzz_1e21_V_per_m2": -0.69, "asymmetry": 0.39, "isotope": "43Ca", "quadrupole_coupling_size_MHz": 0.677, "highest_NQR_line_MHz": 0.143}, "Ca2": {"Vzz_1e21_V_per_m2": -1.95, "asymmetry": 0.56, "isotope": "43Ca", "quadrupole_coupling_size_MHz": 1.92, "highest_NQR_line_MHz": 0.398}, "Ca3": {"Vzz_1e21_V_per_m2": -2.04, "asymmetry": 0.36, "isotope": "43Ca", "quadrupole_coupling_size_MHz": 2.01, "highest_NQR_line_MHz": 0.425}, "Ca4": {"Vzz_1e21_V_per_m2": -1.03, "asymmetry": 0.76, "isotope": "43Ca", "quadrupole_coupling_size_MHz": 1.02, "highest_NQR_line_MHz": 0.205}, "Ca5": {"Vzz_1e21_V_per_m2": 2.68, "asymmetry": 0.66, "isotope": "43Ca", "quadrupole_coupling_size_MHz": 2.65, "highest_NQR_line_MHz": 0.541}, "Cu": {"Vzz_1e21_V_per_m2": -1.92, "asymmetry": 0.65, "Vzz_axis": "towards a neighbouring Ca", "isotope": "63Cu", "quadrupole_coupling_size_MHz": 10.2, "highest_NQR_line_MHz": 5.45}, "Zn": {"Vzz_1e21_V_per_m2": -1.76, "asymmetry": 0.43, "isotope": "67Zn", "quadrupole_coupling_size_MHz": 5.2, "highest_NQR_line_MHz": 1.51}}}, "structure": {"cell": {"a": 9.086, "b": 13.425, "c": 6.503, "beta": 110.46}, "sites": [["Ca", "2a", 0, 0, 0], ["Ca", "2a", 0.2879, 0, 0.6228], ["Ca", "4b", 0.1381, 0.2986, 0.7997], ["Ca", "4b", 0.3531, 0.3712, 0.4047], ["Ca", "4b", 0.4334, 0.1313, 0.1865], ["Cu", "2a", 0.6407, 0, 0.0198], ["Zn", "4b", 0.1512, 0.1862, 0.3204]], "relaxed_in": "r²SCAN", "starting_structure": "a calculated one from the Alexandria database"}, "ground_state": {"method": "r²SCAN", "program": "dft", "energy_above_hull_meV_per_atom": 90, "magnetic_order": "none"}, "notes_on_the_results": {"notes": ["By Löwdin's projections, Cu's d orbitals hold 9.78 electrons, and dxy + dx²−y² − (dxz + dyz)/2 − dz² is 0.00, with z along the axis of Vzz. These counts move charge from anions to cations, so they compare only between sites with like neighbours, and to about 0.03 electron. A positive imbalance makes Vzz more positive, but uneven p orbitals, which aren't counted, often outweigh it.", "At Ca1, Ca2, Ca3, Ca4, Ca5 and Zn, a coarser mesh of k-points may change the gradient by up to a quarter, or by 0.04 × 10²¹ V/m² where it is small."]}, "run_times": {"this_property": ["r²SCAN single point with electric field gradients, 2 runs (11 atoms): 14 s (252 k-points) and 27 s (576 k-points) on 16 vCPUs (AMD EPYC).", "r²SCAN single point (11 atoms, 252 k-points): 58 s on 16 vCPUs (Intel Xeon).", "Together these used 26 vCPU-minutes."]}}